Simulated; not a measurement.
{"formula": "CuAlTe2", "space_group": "I-42d", "property": "the band gap in LAK, TASK, mTASK or HLE17, semilocal stand-ins for a hybrid", "method": {"name": "a meta-GGA made for gaps, starting from the crystal as relaxed in r²SCAN+rVV10", "program": "VASP 6.6.1", "settings": {"functional": "LAK"}, "run_in": "LAK", "in_general": "Each meta-GGA is self-consistent on the ground state's structure and magnetic order, without spin–orbit coupling. In our tests against measured gaps, mean errors for s–p semiconductors and wide-gap insulators were: TASK +0.1 and −0.5 eV, mTASK +0.4 and +0.5, LAK −0.2 and −2.4, HLE17 −0.3 and −1.7, and r²SCAN −0.6 and −2.5. All were low for oxides with empty d shells, and TASK averaged −0.7 in oxides and fluorides. VASP gives the levels, and our own scripts find the band edges. Any check in GPAW calls Libxc through a wrapper of our own for LAK and HLE17, and makes some of its PAW files afresh."}, "structure": {"cell": {"a": 6.014, "c": 11.955}, "sites": [["Cu", "4a", 0, 0, 0], ["Al", "4b", 0, 0, 0.5], ["Te", "8d", 0.2408, 0.25, 0.125]], "relaxed_in": "r²SCAN+rVV10", "starting_structure": "a calculated one from the Materials Project"}, "values": {"band_gap_in_LAK_in_eV": 1.83, "excess_of_the_least_direct_gap_over_the_band_gap_in_LAK_in_eV": 0.07}, "notes_on_the_results": {"notes": ["Band gap in LAK, by VASP, on the structure that r²SCAN+rVV10 gave: 1.83 eV, indirect, from Γ to a point near k = (0.14, 0, 1). The least direct gap is 1.90 eV, at Γ. Here k is in the reciprocal axes of the conventional cell.", "Band gap in r²SCAN+rVV10 itself, by our DFT code in the ground state: 1.70 eV, direct, at Γ."]}, "run_times": {"this_calculation": ["VASP, LAK ground state and band-edge search (8 atoms, 75 k-points): 2.5 min on 16 vCPUs (AMD EPYC)."]}}